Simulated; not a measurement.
{"formula": "Gd(SO4)(OH)", "space_group": "P2_1/c", "property": "surface energy and band edges", "of": {"face": "(1 0 -1)", "termination": "O (out of O4H2), with O (out of GdO) at 0.52 Å, S at 1.03 Å, O at 1.50 Å, Gd (out of GdO) at 1.70 Å, O at 1.93 Å, O3H2 (out of O4H2) at 2.16 Å and O at 2.42 Å beneath it as cut"}, "method": {"name": "r²SCAN on a slab, with HSE06 for the band edges that are marked so", "program": "dft", "known_error": "Magnets with a gap are untested, and on ten faces of other crystals ionisation energies were on average 0.8 eV too low in r²SCAN and 0.4 eV off in HSE06, and up to 1.7 and 1.1 too low."}, "notes": ["The slab was started in the crystal's magnetic order, and no other was tried at the face.", "The band edges are the crystal's own, and leave out the face's states in the gap.", "The moments are sizes, for each element's outermost atoms, however deep those lie. Each is within a sphere whose radius is about 0.4 of its atom's shortest bond, so a change in that bond at the face changes the value by that alone.", "The cut isn't flat, but goes round some atoms.", "The cut breaks 16.9 Gd–O (2.39 to 2.76 Å) bonds per nm², besides 2.4 H···O (2.27 Å) hydrogen bonds, for the two new faces together.", "The slab's atoms weren't shaken in DFT, so any distortion that orders the orbitals at the face may have been missed. In our tests with a U on six faces whose ions have a choice of orbitals, shaking lowered two surface energies, by 12 and 23%.", "The slab is bare and stoichiometric. A learned potential (PET-OMat, with Tb for Gd) chose its cut and starting positions, from which r²SCAN relaxed it, with its middle held. A reconstruction may have been missed.", "The remaining notes are on the crystal's structure and ground state.", "The gap in r²SCAN is typically 20 to 30% too narrow, by our tests.", "r²SCAN can choose the wrong magnetic order, or give one to a crystal that really has none."], "caution": "Some of these results are doubtful; see the notes after them.", "values": {"surface_energy_J_per_m2": 0.55, "ionisation_energy_eV": 8.06, "electron_affinity_eV": 3.35, "ionisation_energy_hse06_eV": 8.94, "electron_affinity_hse06_eV": 1.45, "gap_at_face_eV": 3.94, "filled_surface_states_above_valence_top_eV": 0.77, "tensile_surface_stress_averaged_over_directions_N_per_m": 0.8, "outer_atoms_move_out_from_slab_middle_A": {"O": -0.69}, "moment_within_spheres_of_topmost_atoms_μB": {"Gd": 6.84}, "their_moment_within_spheres_in_the_crystal_μB": {"Gd": 6.88}}, "structure": {"cell": {"a": 4.413, "b": 12.254, "c": 6.953, "beta": 111.02}, "sites": [["Gd", "4e", 0.1639, 0.0618, 0.3014], ["H", "4e", 0.2128, 0.6541, -0.0206], ["S", "4e", 0.4119, 0.1475, 0.8917], ["O", "4e", 0.1982, 0.0687, 0.9511], ["O", "4e", 0.2353, 0.2503, 0.8268], ["O", "4e", 0.235, 0.5826, 0.0432], ["O", "4e", 0.2917, 0.6661, 0.431], ["O", "4e", 0.4808, 0.0991, 0.7176]], "relaxed_in": "r²SCAN", "starting_structure": "a measured one from the Crystallography Open Database", "slab": {"atoms": 160, "thickness_A": 21.2, "surface_cell": {"a": 6.77, "b": 12.25, "gamma": 90.0}}}, "ground_state": {"method": "r²SCAN", "program": "dft", "energy_above_hull_meV_per_atom": 0, "magnetic_order": "antiferromagnetic", "kind_of_order_is_decided_in_this_method": false}, "notes_on_the_results": {"notes": ["Relaxing moves H atoms by up to 2.1 Å, so the values are of a face that has rearranged, and may no longer end as it was cut.", "The remaining notes are on the crystal's structure and ground state.", "The magnetic order is undecided, since the lowest states are too close to rank with confidence."]}, "run_times": {"this_property": ["The learned potential PET-OMat, first guess at the structure, which DFT may not use (32 atoms): 15 s on 4 vCPUs (AMD EPYC).", "The learned potential PET-OMat, screening and relaxations of candidate slabs, 4 runs: from 4.5 min (at most 96 atoms, 1 face) to 21 min (at most 200 atoms, 6 faces) on 16 vCPUs (AMD EPYC), summing to 47 min.", "r²SCAN relaxation in a fixed cell, 6 runs (spin-polarised, cell with vacuum): from 2.0 min (64 atoms, 8 k-points, 8 steps) to 13 min (160 atoms, 6 k-points, 8 steps) on 16 vCPUs, summing to 28 min.", "r²SCAN single point, 12 runs (spin-polarised): from 20 s (32 atoms, 36 k-points) to 5.2 min (192 atoms, 6 k-points, cell with vacuum) on 16 vCPUs, summing to 20 min.", "r²SCAN single point with band energies, 4 runs (spin-polarised): from 16 s (32 atoms, 20 k-points, bands at 1 k-point) to 20 min (192 atoms, 6 k-points, bands at 12 k-points, cell with vacuum) on 16 vCPUs, summing to 35 min.", "r²SCAN single point with band energies (32 atoms, 18 k-points, bands at 1 k-point, spin-polarised): 32 s on 4 vCPUs (AMD EPYC).", "HSE06 single point with band energies (32 atoms, 18 k-points, bands at 7 k-points, spin-polarised): 78 s on 16 vCPUs (AMD EPYC).", "HSE06 single point, 3 runs (spin-polarised, cell with vacuum): from 1.9 min (96 atoms, 2 k-points) to 13 min (128 atoms, 2 k-points) on 16 vCPUs, summing to 17 min.", "Together these used 40 vCPU-hours.", "These runs were for 3 cuts of its faces together."]}}